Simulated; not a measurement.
{"property": "capture of carriers at a defect's level", "host": "bixbyite In₂O₃", "formula": "In2O3", "space_group": "Ia-3", "defect": "a vacancy of In next to an interstitial H", "symbol": "v_In–H_i", "level": "(+1/0)", "lies_on": "site 2 of In's 2 kinds (6 O at a mean 2.19 Å in the crystal)", "series": ["Capture at the levels of v_In–H_i in bixbyite In₂O₃", "Capture at the (+1/0) level of v_In in bixbyite In₂O₃, alone and with a neighbouring defect", "Capture at the (+1/0) level of H_i in bixbyite In₂O₃, alone and with a neighbouring defect"], "method": "Every value is calculated by DFT, and not measured, in our plane-wave PAW DFT code. Each is under its method's name: the screened hybrid HSE06; DD-r²SCAN, which is r²SCAN with a share of 1/ε∞ = 0.232 of unscreened exact exchange; the middle-range hybrid HISS; or plain r²SCAN, whose gap is too narrow. The cell has 160 sites, on r²SCAN's lattice, with one mean-value k-point and smooth cutoffs centred on 510 eV (HSE06 and HISS) and 540 eV (DD-r²SCAN and r²SCAN). Each charge's start came from a search of many sites, shapes and spins in r²SCAN and HSE06, on an earlier build. HSE06 relaxed those starts. To find two states that a downhill path joins, one charge's structure is then given the other charge and relaxed. Each method relaxed both states at those spins, and followed each along the line through the minima, with closed shells kept unpolarised. Lower electronic states were searched for at both minima's structures, and not at the other points. The points take a looser SCF tolerance than the default, which moved a test's energy by under 0.2 meV. Where the carrier leaves its orbital on the defect, the difference of the two curves is extended as a straight line. Levels have Kumagai and Oba's correction (Phys. Rev. B 89, 195205), and count from that method's own band edges. The ions beyond the cell are added, as a second vibration that a point charge displaces, to the relaxation energies, Huang–Rhys factors, light, barriers and cross-sections. Cross-sections follow Alkauskas, Yan and Van de Walle (Phys. Rev. B 90, 075202), on each method's anharmonic curves. All take HSE06's electron–phonon coupling with the bands within 26 meV of the edge, uncorrected for the cell's charge, and a point charge's Sommerfeld factor at HSE06's harmonic mean mass. That analysis is by our own code. There is no spin–orbit coupling, dispersion term, vibrational entropy or narrowing of the gap by vibrations.", "lab_check": {"result": "This kind missed most of the marks that were set before it was compared with measurements. Only its levels passed. The figures are HSE06's, mostly for Si, Ge and GaN, and no gate oxide or silicon nitride was checked.", "levels": "Passed in HSE06 and DD-r²SCAN, and missed in the other two. 55 of 57 were found, and missed by 0.13 eV on average (10% of the gap), and by up to 0.67. DD-r²SCAN's missed by 0.13, HISS's by 0.18 and r²SCAN's by 0.28. Differences within a host missed by 0.14 eV, which is 90% of their mean size, though those over 0.2 eV had the right sign in 93% of pairs. The only three in oxides (Ga₂O₃ and ZnO) were all about 0.4 eV too shallow (34 to 71% of their depth). HSE06's gaps of GaN and AlN are 8% too narrow, and the other hybrids' 5 to 16% too wide. Oxides' gaps may be further off.", "relaxation_energies": "Missed. 20 were too large by 0.17 eV on average (53% of the measured mean), as an offset and not a factor, and the other hybrids' were larger still. In GaN about 0.07 eV of that comes from how the measured ones are defined. Changes within a host were good to 28%, and those over 0.1 eV had the right sign in 96% of pairs. Ten phonon energies were 37% too low, largely as they leave out the ions beyond the cell.", "light": "Missed. All 16 energies were too low, by 0.45 eV on average (17%; DD-r²SCAN's missed by 12% and HISS's by 11%) and by up to 1.3 in ZnO, though changes over 0.2 eV within a host all had the right sign. Ten widths in GaN were within 11% on average, but their order was unreliable.", "cross_sections": "Missed badly. 30 of 44 got a value. The 16 that release under three times their relaxation energy were off by a median factor of 10, and by up to 10⁵. The other 14 were off by a median factor of about 6,000, and by up to 10¹⁰ or more, nearly all too low, as were all 7 at attractive centres.", "barriers": "Missed. The cross-sections' own had a value for only 11, which missed by 0.02 eV on average, or as much as their size. Of the 16 classical barriers on the curves, 8 were under 0.1 eV, and the rest were 0.12 to 2.3 eV. So a high barrier or a small cross-section here doesn't show that the real capture is slow."}, "known_error": "A random sample, of 69 levels of 25 defects, was repeated in HSE06 in a cell about twice as large, at one k-point. In gaps over 2 eV the levels moved by 0.3% of the gap on average, the relaxation energies by 1.5% of their mean and the barriers by 5% of theirs. In narrower gaps those were 1.3%, 7% and 27%, the last mostly in a few cases. Cross-sections typically moved under twofold, but at worst by over 10⁵ (in Ge). By the later, fuller set of those repeats, about one in nine distances between the minima, and one in seven Huang–Rhys factors, moved by 10% or more. Searching 26 crossings in all coordinates changed their barriers by about 20% of their mean, and lowered 5 by over 0.1 eV. In a small cell, VASP's HSE06 repeated 172 sums of the two relaxation energies to 0.3% of their mean in the wider gaps, and to 0.5% in the narrower. In one more it ended in another electronic state, and was 55% higher. A barrier that rests on an extended curve is rough. Searching 61 defects again, with three times the random moves, found a lower state at 7 of their 183 stable charges (4%).", "definitions": "Q is the mass-weighted distance along the straight line from the higher charge's minimum (x = 0) to the lower's (x = 1). A charge's relaxation energy is its energy at the other's structure above its own minimum. Its phonon energy is from the cell's curvature along Q about that minimum, and its Huang–Rhys factor counts the phonons in its relaxation. A barrier on the curves is the least classical energy at which the two states meet, with the carrier at its band's edge. Tunnelling or a crossing off the line can make a real activation energy far lower, and a repulsive centre's field adds to it. Marcus's is (released − λ)²/4λ, for the mean relaxation energy λ, where the two are within twofold. A capture is inverted if it releases more than the final charge's relaxation energy. Light's energies are vertical ones, between the level and that band's edge. They're given where they lie in the gap and both charges keep the carrier on the defect, and don't show that it glows. A width is at half height, for a Gaussian. It takes one vibration along the line for all those in the cell, and so is narrower than they would give wherever soft and stiff ones both take part. A cross-section is for direct capture by many phonons alone, into one final structure, and is the coefficient over √(3kT/m), with the density-of-states mass. It leaves out capture through excited or hydrogen-like states, other vibrations, Auger capture and light, so a real one can be far larger. The carrier is taken to be in its band, though many oxides trap holes by themselves. A host's atom between the sites, with an empty site beside it, has sometimes just swung aside by about 1 Å, with its bonds whole. A small v is a vacancy.", "notes_with_values_in_HSE06_unless_they_name_another_method": ["In this host HSE06 traps a hole with no defect, about 0.12 eV from its band's edge. So a defect binds one only by as much as its level is deeper than that.", "Some of these results are doubtful; see the notes after them."], "band_gap_eV": {"HSE06": 2.6, "DD-r²SCAN": 3.52, "HISS": 3.55, "r²SCAN": 1.67}, "level_above_valence_band_eV": {"HSE06": 1.74, "DD-r²SCAN": 2.2, "HISS": 2.23, "r²SCAN": 0.92}, "distance_between_the_minima_u½Å": {"HSE06": 3.44, "DD-r²SCAN": 3.4, "HISS": 3.44, "r²SCAN": 3.3}, "longest_move_of_an_atom_Å": {"HSE06": 0.14, "DD-r²SCAN": 0.14, "HISS": 0.14, "r²SCAN": 0.13}, "part_of_each_relaxation_energy_from_ions_beyond_the_cell_eV": 0.22, "states": [{"charge": 1, "net_spin_μB": 1, "structure_in_HSE06": "One H lies between the sites, with 1 O at 0.97 Å. A 6-fold site of In is empty, 1.33 Å from the H. Of the host's other atoms, these have drawn together: O–O from 2.96 to 1.30 Å. Of the host's other atoms, these have drawn apart: In–O from 2.23 to 3.15 Å and In–O from 2.23 to 3.16 Å.", "relaxation_energy_eV": {"HSE06": 1.38, "DD-r²SCAN": 1.47, "HISS": 1.58, "r²SCAN": 0.92}, "phonon_energy_meV": {"HSE06": 31, "DD-r²SCAN": 32, "HISS": 33, "r²SCAN": 29}, "Huang_Rhys_factor": {"HSE06": 41.0, "DD-r²SCAN": 42.0, "HISS": 45.0, "r²SCAN": 27.0}}, {"charge": 0, "net_spin_μB": 0, "structure_in_HSE06": "One H lies between the sites, with 1 O at 0.97 Å. A 6-fold site of In is empty, 1.31 Å from the H. Of the host's other atoms, these have drawn together: O–O from 2.96 to 1.47 Å. Of the host's other atoms, these have drawn apart: In–O from 2.23 to 3.08 Å and In–O from 2.23 to 3.10 Å.", "relaxation_energy_eV": {"HSE06": 1.46, "DD-r²SCAN": 1.53, "HISS": 1.6, "r²SCAN": 1.23}, "phonon_energy_meV": {"HSE06": 30, "DD-r²SCAN": 31, "HISS": 31, "r²SCAN": 29}, "Huang_Rhys_factor": {"HSE06": 44.0, "DD-r²SCAN": 46.0, "HISS": 47.0, "r²SCAN": 38.0}}], "electron_capture": {"reaction": "v_In–H_i(+1) + e⁻ → v_In–H_i(0)", "centre": "attractive", "energy_released_eV": {"HSE06": 0.86, "DD-r²SCAN": 1.32, "HISS": 1.32, "r²SCAN": 0.75}, "barrier_on_the_curves_eV": {"HSE06": 0.06, "DD-r²SCAN": 0.01, "HISS": 0.01, "r²SCAN": 0.05}, "Marcus's_barrier_eV": {"HSE06": 0.05, "DD-r²SCAN": 0.01, "HISS": 0.01, "r²SCAN": 0.02}, "absorbed_light_that_frees_the_carrier_eV": {"HSE06": 2.25, "DD-r²SCAN": 2.79, "HISS": 2.9}, "doubts_on_the_cross_section": "An attractive centre often captures much faster through its hydrogen-like states.", "direct_multiphonon_cross_section_at_300_K_cm²": {"HSE06": 9.4e-18, "DD-r²SCAN": 8.1e-17, "HISS": 6.5e-17, "r²SCAN": 1.4e-17}, "its_range_among_the_hybrids_in_decades": 0.9, "in_HSE06": {"coupling_eV_per_u½Å": 0.0011, "coupling_taken_at": "v_In–H_i(0)", "Sommerfeld_factor_at_300_K": 7.3, "coefficient_at_300_K_cm³_per_s": 2.4e-10, "cross_section_cm²": {"150 K": 7.5e-18, "450 K": 9.8e-18}, "its_activation_energy_near_300_K_eV": 0.01}}, "hole_capture": {"reaction": "v_In–H_i(0) + h⁺ → v_In–H_i(+1)", "centre": "neutral", "energy_released_eV": {"HSE06": 1.74, "DD-r²SCAN": 2.2, "HISS": 2.23, "r²SCAN": 0.92}, "barrier_rests_on_an_extended_curve_in": "HSE06 and DD-r²SCAN", "barrier_on_the_curves_eV": {"HSE06": 0.03, "HISS": 0.08, "r²SCAN": 0.0}, "Marcus's_barrier_eV": {"HSE06": 0.02, "DD-r²SCAN": 0.08, "HISS": 0.06, "r²SCAN": 0.01}, "emitted_light_eV": {"HSE06": 0.36, "DD-r²SCAN": 0.73, "HISS": 0.65}, "its_width_at_0_K_eV": {"DD-r²SCAN": 0.5}, "direct_multiphonon_cross_section_at_300_K_cm²": {"HSE06": 2e-15, "DD-r²SCAN": 2e-16, "HISS": 4.6e-16, "r²SCAN": 5.8e-15}, "its_range_among_the_hybrids_in_decades": 1.0, "in_HSE06": {"coupling_eV_per_u½Å": 0.0078, "coupling_taken_at": "v_In–H_i(+1)", "Sommerfeld_factor_at_300_K": 1.0, "coefficient_at_300_K_cm³_per_s": 1e-08, "cross_section_cm²": {"150 K": 2.2e-15, "450 K": 1.8e-15}, "its_activation_energy_near_300_K_eV": 0.0}}, "agreement_between_methods": {"the_level_lies": {"in the gap's upper half": "HSE06, DD-r²SCAN, HISS and r²SCAN"}, "the_lower_barrier_on_the_curves_is": {"neither, within 0.05 eV or both too high": "HSE06", "the electron's": "DD-r²SCAN and HISS", "the hole's": "r²SCAN"}, "the_electron's_capture_is": {"not inverted": "HSE06, DD-r²SCAN, HISS and r²SCAN"}, "the_hole's_capture_is": {"inverted": "HSE06, DD-r²SCAN and HISS", "not inverted": "r²SCAN"}, "range_of_λ_among_the_hybrids_as_percent_of_its_mean": 11}, "atoms_in_HSE06": {"orbital_that_takes_the_carrier": "By Löwdin's projections at x = 0.5 and one k-point, which can make like atoms differ, it has 44% on O3 (mostly p) and 42% on O2 (mostly p), and 2% on the half of the atoms that is furthest from the defect.", "bonds_and_near_distances_that_change_most_Å_from_+1_to_0": ["O3–In7 2.535 → 2.303", "In4–O2 2.501 → 2.276", "O3–O4 3.943 → 4.133", "In5–O3 2.475 → 2.293", "O5–O2 3.930 → 4.098", "In6–O2 2.522 → 2.354", "O3–O2 1.301 → 1.467", "O6–O2 3.619 → 3.761", "In6–O7 2.153 → 2.222"], "shortest_distances_between_a_vacancy's_neighbours_Å": ["O–O 1.30 → 1.47 (2.96 in the perfect crystal)", "O–O 2.87 → 2.90 (2.83 in the perfect crystal)", "O–O 2.94 → 2.96 (2.81 in the perfect crystal)", "O–O 3.05 → 3.08 (2.83 in the perfect crystal)", "O–O 3.06 → 3.09 (2.81 in the perfect crystal)", "O–O 3.22 → 3.33 (2.81 in the perfect crystal)"], "columns": "atom | place at x = 0, in Å from the defect's middle | move to x = 1, in Å | moments at x = 0 and 1, in μB | Bader charges likewise", "nearest_atoms": ["H1 | -0.39 0.51 -0.17 | 0.01 0.00 0.06 | 0.00 0.00 | 0.62 0.63", "O1 | -0.96 1.14 -0.63 | 0.01 -0.03 0.01 | 0.00 0.00 | -1.28 -1.29", "O2 | 0.82 -0.03 1.92 | 0.01 0.09 0.06 | 0.46 0.00 | -0.41 -0.72", "O3 | -0.06 -0.99 1.93 | -0.08 -0.05 0.07 | 0.47 0.00 | -0.40 -0.72", "O4 | 1.86 0.78 -1.02 | 0.03 0.01 -0.07 | 0.01 0.00 | -1.28 -1.29", "O5 | -1.14 -1.77 -1.01 | -0.01 -0.03 -0.07 | 0.01 0.00 | -1.29 -1.29", "O6 | 1.85 -2.26 -0.74 | 0.02 -0.01 -0.04 | 0.00 0.00 | -1.28 -1.28", "In1 | 0.47 2.00 -2.08 | -0.01 0.00 -0.01 | 0.00 0.00 | 1.98 1.98", "In2 | -2.13 -0.23 -2.02 | 0.00 0.00 -0.01 | 0.00 0.00 | 1.98 1.98", "In3 | -2.56 2.06 0.54 | 0.01 -0.01 0.00 | 0.00 0.00 | 1.99 1.98", "In4 | 0.32 2.10 3.13 | -0.01 -0.12 -0.04 | 0.01 0.00 | 1.96 1.97", "In5 | 0.45 -3.10 3.12 | 0.00 0.12 -0.04 | 0.00 0.00 | 1.96 1.97", "In6 | 3.01 -0.27 3.14 | -0.12 0.03 -0.06 | 0.00 0.00 | 1.96 1.97", "In7 | -2.26 -0.76 3.17 | 0.12 -0.03 -0.05 | 0.00 0.00 | 1.96 1.97", "O7 | 4.51 0.61 4.42 | -0.03 -0.01 -0.02 | 0.00 0.00 | -1.31 -1.31"]}, "curves_in_HSE06": {"columns": "x | Q in u½Å | the cell's energy in eV above its own minimum, of v_In–H_i(+1) | of v_In–H_i(0). Brackets mark a point that the curve leaves out, as one charge's electrons are changing their state there or before it, and a dash one that wasn't obtained.", "points": ["-1.25 | -4.29 | 2.595 | –", "-0.95 | -3.25 | 1.425 | (3.718)", "-0.64 | -2.21 | 0.620 | (2.850)", "-0.33 | -1.14 | 0.156 | (2.046)", "0.00 | 0.00 | 0.000 | 1.235", "0.25 | 0.86 | 0.082 | 0.697", "0.50 | 1.72 | 0.315 | 0.311", "0.75 | 2.58 | 0.684 | 0.078", "1.00 | 3.44 | 1.160 | 0.000", "1.34 | 4.59 | (1.750) | 0.144", "1.68 | 5.78 | – | 0.610", "2.02 | 6.96 | – | 1.414", "2.37 | 8.15 | – | 2.618"]}, "host_crystal": {"primitive_cell_Å": ["5.0785 5.0785 5.0785", "5.0785 -5.0785 -5.0785", "-5.0785 5.0785 -5.0785"], "supercell_matrix": [[-1, 1, 0], [-1, -1, -2], [-1, -2, -1]], "nearest_image_Å": 14.4, "means_over_directions_in_r²SCAN": {"optical_permittivity": 4.31, "static_permittivity": 10.5, "mean_longitudinal_optical_phonon_meV": 70}, "masses_of_one_band_and_valley_in_HSE06": {"electron": {"density_of_states": 0.22, "harmonic_mean": 0.22}, "hole": {"density_of_states": 5.0, "harmonic_mean": 4.4}}}, "notes_on_the_results": {"notes_with_values_in_HSE06_unless_they_name_another_method": ["v_In–H_i(0) is never the lowest charge (a negative U), by at least 0.07 eV: +1 and -2 are equal at 1.67 eV from the valence band's edge."]}, "run_times": ["HSE06 relaxation and search for lower electronic states in our DFT code, 3 runs (160 atoms): 23 to 31 s each on one H100.", "HSE06 in our DFT code: both charges' relaxations, the points of both curves, and the searches for lower electronic states (160 atoms): 263 s on one H100.", "HSE06 relaxation of the perfect supercell, and band edges in the primitive cell, in our DFT code (160 atoms): 18 s on one H200.", "HSE06 electron–phonon couplings with the band edges in our DFT code (160 atoms): 267 s on one H100.", "DD-r²SCAN in our DFT code: both charges' relaxations, the points of both curves, and the searches for lower electronic states (160 atoms): 297 s on one H100.", "DD-r²SCAN relaxation of the perfect supercell, and band edges in the primitive cell, in our DFT code (160 atoms): 17 s on one H100.", "HISS in our DFT code: both charges' relaxations, the points of both curves, and the searches for lower electronic states (160 atoms): 312 s on one H100.", "HISS relaxation of the perfect supercell, and band edges in the primitive cell, in our DFT code (160 atoms): 38 s on one H200.", "r²SCAN in our DFT code: both charges' relaxations, the points of both curves, and the searches for lower electronic states (160 atoms): 1,135 s on 32 vCPUs (Intel Xeon 6975P-C).", "r²SCAN relaxation of the perfect supercell, and band edges in the primitive cell, in our DFT code (160 atoms): 28 s on 32 vCPUs (AMD EPYC)."]}